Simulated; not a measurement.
{"formula": "Nb4Ni4Si7", "space_group": "I4/mmm", "property": "relaxed structure and formation energy", "method": {"name": "r²SCAN", "program": "dft", "known_error": "On alloys and other crystals with few anions or none in our tests, it missed measured formation enthalpies by 0.05 eV per atom and volumes by 1.5% on average. Its competing phases and elements may have used one too. Put on one zero, their energies agreed within 0.13 meV per atom in nine of ten, but about one magnetic run in fifty ended in another state."}, "notes": ["A learned potential took the relaxation's first steps, and DFT finished it. No distortion of lower symmetry was looked for, except any that an order of spins or orbitals brings, so the crystal may be unstable against one.", "The hull is built from a list of measured and predicted phases of these elements, in the same method. Most of those were relaxed by a learned potential and then loosely by DFT, which in a few left the potential's cell as it was.", "In our tests the cohesive energies of 22 transition metals missed by 0.4 eV per atom on average, and a compound carries its elements' errors in proportion.", "The states at the Fermi level are averaged over about 0.1 eV.", "A label such as Nb1 counts that element's sites, in the structure's order.", "The formation energy is relative to bcc Nb, ferromagnetic fcc Ni and diamond Si.", "Our list of phases has no other structure of this formula, so none was compared."], "structure": {"cell": {"a": 12.552, "c": 4.98}, "sites": [["Nb", "8h", 0.3649, 0.3649, 0], ["Nb", "8i", 0.1918, 0, 0], ["Ni", "16k", 0.148, 0.648, 0.25], ["Si", "4e", 0, 0, 0.2505], ["Si", "8h", 0.2084, 0.2084, 0], ["Si", "8i", 0.4068, 0, 0], ["Si", "8j", 0.2075, 0.5, 0]], "relaxed_in": "r²SCAN", "before_relaxation": {"source": "a calculated one from the Materials Project", "space_group": "I4/mmm", "cell": {"a": 12.649, "c": 5.023}, "sites": [["Nb", "8h", 0.3655, 0.3655, 0], ["Nb", "8i", 0.1914, 0, 0], ["Ni", "16k", 0.1481, 0.6481, 0.25], ["Si", "4e", 0, 0, 0.2505], ["Si", "8h", 0.2077, 0.2077, 0], ["Si", "8i", 0.407, 0, 0], ["Si", "8j", 0.2081, 0.5, 0]]}}, "values": {"formation_energy_eV_per_atom": -0.653, "energy_above_hull_meV_per_atom": 0, "cohesive_energy_eV_per_atom": 5.79, "band_gap_eV": 0.0, "states_at_fermi_level_per_eV_per_atom": 0.43, "unenhanced_sommerfeld_coefficient_mJ_per_K2_per_mol_of_atoms": 1.02, "density_g_per_cm3": 6.8, "volume_Å3_per_atom": 13.08, "magnetic_order": "none", "dimensions_of_bonding": 3, "is_polar": false, "nearest_neighbours_Å": {"Ni–Si": 2.32, "Si–Si": 2.34, "Nb–Si": 2.6}, "neighbours": {"Nb1 and Nb2": "7 Si at 2.60 to 2.81 Å, 4 Ni at 3.00 to 3.01 Å and 6 Nb at 3.10 to 3.40 Å", "Ni": "6 Si (2 at 2.32, 2 at 2.34 and 2 at 2.36 Å), 2 Ni at 2.49 Å and 4 Nb (2 at 3.00 and 2 at 3.01 Å) [distorted icosahedron]", "Si1": "2 Si at 2.48 and 2.50 Å and 8 Nb (4 at 2.70 and 4 at 2.71 Å)", "Si2": "4 Ni at 2.32 Å and 5 Nb (2 at 2.62, 1 at 2.78 and 2 at 2.81 Å)", "Si3": "4 Ni at 2.34 Å, 1 Si at 2.34 Å and 1 Nb at 2.70 Å", "Si4": "4 Ni at 2.36 Å and 4 Nb (2 at 2.60 and 2 at 2.79 Å)"}, "lowest_mixture_of_other_formulas": [{"formula": "Nb2NiSi2", "space_group": "Immm", "share_of_atoms": 0.556, "formation_energy_eV_per_atom": -0.766, "structure_is_from": "Alexandria"}, {"formula": "NiSi", "space_group": "Pnma", "share_of_atoms": 0.311, "formation_energy_eV_per_atom": -0.475, "structure_is_from": "the Materials Project"}, {"formula": "NbSi2", "space_group": "P6_422", "share_of_atoms": 0.133, "formation_energy_eV_per_atom": -0.535, "structure_is_from": "the Materials Project"}], "energy_above_that_mixture_meV_per_atom": -9}, "notes_on_the_results": {"notes": ["The relaxed crystal is itself among the listed phases, one from the Materials Project, and the Materials Project or the COD lists a sample in its space group.", "No lower state came from starting with parallel or opposed spins."]}, "run_times": {"relaxation_and_ground_state": ["The learned potential PET-OMat, first guess at the structure, which DFT may not use (30 atoms): 9 s on 4 vCPUs (AMD EPYC).", "r²SCAN single point, 4 runs (30 atoms): from 16 s (81 k-points, light settings) to 31 s (24 k-points, spin-polarised) on 4 vCPUs (AMD EPYC), summing to 89 s.", "r²SCAN single point, 9 runs: from 11 s (30 atoms, 81 k-points, spin-polarised, light settings) to 53 s (60 atoms, 48 k-points, spin-polarised, light settings) on 16 vCPUs (AMD EPYC), summing to 3.4 min.", "r²SCAN relaxation (30 atoms, 160 k-points, 6 steps): 20 s on 16 vCPUs (AMD EPYC).", "r²SCAN single point with band energies (30 atoms, 160 k-points, bands at 82 k-points): 26 s on 16 vCPUs (AMD EPYC).", "Together these used 74 vCPU-minutes."]}}